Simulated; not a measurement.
{"material": "amorphous Al₃O₃N", "defect": "Cl in place of N", "method": "These results are calculated by density functional theory, in the hybrid HSE06 unless a key names another functional. The film is modelled by 6 periodic cells, with no surface, which were chosen from 12 for a low energy and a wide gap. First the learned potential PET-MAD-S 1.6 quenched them from the melt at about 60 K/ps, with springs to keep hot anions from pairing. r²SCAN then aged each by keeping whichever of over 100 local disturbances lowered it, and r²SCAN+rVV10 relaxed it to zero stress. Plain r²SCAN then relaxed its atoms once more. Each site is a random N atom of a cell. The film only relaxes about the defect, and isn't melted or annealed with it, so an impurity that was there during growth may be bonded otherwise. Our plane-wave PAW DFT code relaxed each charge at fixed volume and spin, first in r²SCAN (500 eV) from distorted starts and from the neighbouring charges' structures, and then in HSE06 (450 eV) from the best of those, at the k-point (¼, ¼, ¼), with Γ too for the band edges. Spin–orbit coupling and zero-point motion are left out. Charged cells have Kumagai and Oba's correction, and vertical levels that of Gake et al., both in our own code, with the film's dielectric constants from perturbation theory in r²SCAN, at Γ in one to three of its cells.", "known_error": "In our tests, mostly on vacancies, H and main-group guests in oxides and nitrides, a site's thermodynamic level in HSE06 moved by 0.05 eV in VASP at the same structures (root mean square), by 0.2 in a cell four times as large, and by 0.2 with 60% more starts, which moved a mean of six sites by 0.1. Most hardly moved, and a few by 1 eV or more. Those starts moved HSE06's vertical levels by 0.4 eV, and formation energies in both HSE06 and r²SCAN by 0.2, apart from two sites in Si₃N₄. Where we compared them, HSE06's gaps of such cells lay from about 1.5 eV under measured ones (SiO₂ and AlN) to about 1 over (Nb₂O₅), so whether a level near an edge is in a real film's gap isn't settled.", "check_against_measurements": "We found no measured level of an identified defect in an amorphous nitride. In HSE06, eleven vertical levels in amorphous oxides were 0.9 eV from measured absorption, photoemission and detrapping energies (root mean square), which misses our bar of 0.6, though an absorption also has the attraction that these leave out. The error in a change was 1.2 eV, against 2.1 for predicting none. HSE06's thermodynamic levels in two silicate glasses failed against redox potentials in melts: under 80% of pairs were in order, and changes were worse than predicting none. A melt compensates each charge and these cells don't, and the errors follow the defect's charge, by about 1 eV for each unit.", "warnings": [], "definitions": "A level is the Fermi level at which two relaxed charges are equal in energy, whatever barrier lies between them. A vertical level keeps the atoms of its first charge, and has no attraction between electron and hole. Each method's edges are its own highest filled and lowest empty levels of the same cell with nothing added. They can be tail states, and they and the film's own traps can lie on the miscoordinated atoms that a fast quench leaves. U is the level at which a charge gains an electron less that at which it loses one. It is given only at sites where every carrier is on or beside the defect, so its mean needn't be the difference of the mean levels. A carrier counts as spread if under about half of it lies in a sphere of 15 atoms' volume. So small a cell can't hold a shallow, hydrogen-like state. A state with no unpaired electron is spin-restricted. Each method has its own state of each charge, which is the lowest that it found, except that one with a spread carrier has to be 0.7 eV lower to count, and one with a carrier trapped elsewhere 0.5 eV. Charges that weren't tried can be lower, as the film itself can trap further carriers. A bond is any contact within 0.45 Å of the covalent radii's sum that no third atom bridges at over 80°. Formation energies have the Fermi level at the method's own valence edge, and exchange atoms with Cl₂ molecules and N₂ molecules. They leave out what the glass itself gained, where undoing the defect shows a gain. An atom's spin or share is that in its Voronoi cell.", "charges_tried": ["+2", "+1", "0", "−1"], "site": "4 of 6", "place_angstrom": [0.44, 0.64, 4.34], "bonds_of_the_N_that_was_there_in_r2scan": "Al at 1.85, Al at 1.87, Al at 1.87, Al at 1.90 Å", "the_host_cells_atoms_by_number_of_bonds_in_r2scan": {"Al": {"4": 29, "5": 16, "6": 3}, "N": {"4": 16}, "O": {"2": 1, "3": 42, "4": 5}}, "structure_before_relaxing_made_from_the_r2scan_host": {"lattice_angstrom": [[10.867, 0.032, 0.323], [0.03, 10.801, -0.168], [0.323, -0.176, 10.201]], "positions_angstrom": {"Al1": [8.42, 8.91, 3.01], "Al2": [0.63, 2.0, 0.18], "Al3": [10.52, 3.15, 3.04], "Al4": [3.74, 2.81, 6.39], "Al5": [0.48, 2.15, 5.44], "Al6": [8.41, 2.18, 0.56], "Al7": [3.02, 9.29, 7.43], "Al8": [0.79, 8.42, 1.9], "Al9": [9.64, 0.37, 3.91], "Al10": [4.62, 0.62, 4.37], "Al11": [5.89, 6.24, 8.7], "Al12": [7.12, 0.66, 9.19], "Al13": [9.98, 8.2, 4.77], "Al14": [3.56, 6.54, 3.0], "Al15": [8.2, 8.59, 8.22], "Al16": [5.69, 3.24, 8.76], "Al17": [5.46, 9.63, 2.67], "Al18": [10.38, 7.27, 10.14], "Al19": [1.35, 10.23, -0.14], "Al20": [2.68, 3.59, 2.05], "Al21": [4.5, 5.79, 6.05], "Al22": [10.77, 0.24, 8.13], "Al23": [1.92, 7.55, 5.52], "Al24": [1.2, 6.35, 7.61], "Al25": [5.73, 9.75, 7.4], "Al26": [9.29, 10.25, 0.43], "Al27": [5.04, 4.09, 3.75], "Al28": [6.62, 2.37, 5.86], "Al29": [2.7, 4.02, 9.02], "Al30": [7.94, 3.29, 3.18], "Al31": [1.66, 10.26, 5.07], "Al32": [8.18, 10.51, 6.19], "Al33": [10.55, 4.17, 10.3], "Al34": [7.48, 7.21, 5.86], "Al35": [1.64, 0.78, 2.92], "Al36": [6.42, 7.04, 2.78], "Al37": [2.02, 4.36, 4.89], "Al38": [6.06, 8.9, 0.35], "Al39": [4.64, 8.32, 5.11], "Al40": [8.88, 5.59, 8.17], "Al41": [1.63, 6.01, 0.58], "Al42": [3.98, 1.18, 9.07], "Al43": [7.18, 4.75, 0.64], "Al44": [5.55, 2.03, 1.54], "Al45": [8.78, 2.62, 7.37], "Al46": [3.51, 8.38, 0.39], "Al47": [9.34, 6.14, 2.41], "Al48": [10.34, 5.14, 5.7], "N49": [0.23, 3.69, 4.44], "N50": [5.63, 1.62, 9.89], "N51": [10.05, 7.76, 2.96], "N52": [3.91, 2.9, 8.22], "N53": [7.1, 3.12, 1.54], "N54": [10.97, 0.22, 9.98], "N55": [10.61, 5.93, 0.98], "N56": [6.92, 8.76, 1.93], "N57": [2.43, 7.35, 1.59], "N58": [1.17, 5.76, 5.88], "N59": [7.54, 6.77, 7.94], "N60": [4.01, 4.24, 5.27], "N61": [8.91, 9.77, 4.66], "N62": [9.94, 2.92, 1.15], "N63": [1.34, 2.36, 2.03], "O64": [7.81, 0.49, 0.48], "O65": [2.09, 2.67, 5.9], "O66": [2.11, 5.72, 8.95], "O67": [8.9, 4.61, 9.66], "O68": [4.2, 10.71, 7.72], "O69": [7.63, 6.11, 1.67], "O70": [6.78, 3.27, 7.34], "O71": [4.57, 9.62, 1.08], "O72": [3.02, 9.17, 5.45], "O73": [9.3, 10.03, 7.61], "O74": [10.4, 6.51, 8.54], "O75": [9.11, 2.01, 3.49], "O76": [2.49, 4.97, 3.18], "O77": [5.52, 0.72, 2.81], "O78": [7.65, 7.43, 4.01], "O79": [5.82, 6.76, 5.47], "O80": [5.45, 9.88, 4.54], "O81": [2.95, 9.04, 9.32], "O82": [6.18, 4.7, 9.68], "O83": [9.08, 8.48, 9.84], "O84": [1.08, 3.29, 9.18], "O85": [6.74, 9.51, 9.01], "O86": [9.31, 4.34, 6.97], "O87": [0.32, 8.61, 0.16], "O88": [7.3, 8.9, 6.58], "O89": [1.45, 10.5, 6.86], "O90": [1.86, 7.89, 7.26], "O91": [5.19, 5.62, 2.85], "O92": [9.16, 4.6, 3.26], "O93": [9.42, 10.27, 2.18], "O94": [5.35, 7.35, 9.99], "O95": [3.42, 6.83, 4.88], "O96": [2.98, 11.21, 3.88], "O97": [8.21, 1.59, 5.94], "O98": [1.47, 10.12, 1.73], "O99": [6.74, 0.4, 7.42], "O100": [2.67, 4.52, 0.56], "O101": [4.75, 7.98, 3.2], "O102": [4.67, 8.42, 7.0], "O103": [4.6, 5.6, 7.75], "O104": [4.98, 1.72, 5.66], "O105": [6.62, 3.4, 4.35], "O106": [4.33, 3.03, 2.46], "O107": [2.53, 0.9, 10.01], "O108": [0.8, 8.6, 4.63], "O109": [8.37, 2.02, 8.99], "O110": [9.38, 6.77, 5.74], "O111": [10.42, 1.8, 7.26], "Cl112": [0.44, 0.64, 4.34]}}, "gap_in_hse06_ev": 4.61, "gap_in_r2scan_ev": 3.72, "levels": [{"charges": "+2/+1", "above_valence_edge_in_hse06_ev": 3.33, "below_conduction_edge_in_hse06_ev": 1.28, "above_valence_edge_in_r2scan_ev": 2.62, "notes_on_hse06": ["Here a carrier lies mainly on the film's atoms beyond the defect's first neighbours at charge +1, in a trap that the film has anyway or that the defect made."]}, {"charges": "+1/0", "above_valence_edge_in_hse06_ev": 3.24, "below_conduction_edge_in_hse06_ev": 1.37, "above_valence_edge_in_r2scan_ev": 2.53, "notes_on_hse06": ["Here a carrier lies mainly on the film's atoms beyond the defect's first neighbours at charge +1 and 0, in a trap that the film has anyway or that the defect made."]}, {"charges": "0/−1", "above_valence_edge_in_hse06_ev": 4.32, "below_conduction_edge_in_hse06_ev": 0.28, "above_valence_edge_in_r2scan_ev": 3.7, "notes_on_hse06": ["Here a carrier lies mainly on the film's atoms beyond the defect's first neighbours at charge 0 and −1, in a trap that the film has anyway or that the defect made."]}, {"charges": "+2/0", "above_valence_edge_in_hse06_ev": 3.28, "below_conduction_edge_in_hse06_ev": 1.32, "above_valence_edge_in_r2scan_ev": 2.57, "notes_on_hse06": ["Here a carrier lies mainly on the film's atoms beyond the defect's first neighbours at charge 0, in a trap that the film has anyway or that the defect made."]}], "states_in_hse06": [{"charge": "+2", "unpaired_electrons": 0, "lowest_of_the_charges_tried_at_fermi_levels": "below 3.28 eV", "formation_energy_in_hse06_ev": -2.54, "formation_energy_in_r2scan_ev": -1.25, "correction_included_in_hse06_ev": 1.11, "bonds_of_the_added_Cl": "Al at 2.32, Al at 2.35, Al at 2.36, Al at 2.40 Å", "unpaired_electrons_tried_in_either_method": [0], "starts": {"HSE06": 1, "r²SCAN": 11}, "largest_force_ev_per_angstrom": 0.027, "relaxed_positions_of_atoms_that_moved_over_0.15_angstrom": {"Al5": [0.63, 2.37, 5.79], "Al8": [0.81, 8.4, 2.12], "Al9": [9.17, 0.4, 3.83], "Al10": [4.84, 0.71, 4.28], "Al23": [1.86, 7.72, 5.42], "Al31": [2.4, 10.92, 5.58], "Al35": [2.01, 0.77, 2.7], "Al37": [2.03, 4.71, 4.74], "N49": [0.45, 3.64, 4.55], "N51": [9.9, 7.76, 2.84], "N58": [1.08, 5.87, 5.81], "N60": [3.84, 4.23, 5.26], "O65": [2.29, 1.9, 6.1], "O69": [7.65, 5.96, 1.77], "O77": [5.66, 0.71, 2.73], "O89": [1.51, 10.48, 7.07], "O92": [9.35, 4.64, 3.45], "O93": [9.25, 10.3, 2.19], "O96": [3.15, 11.4, 3.87], "O108": [0.84, 8.32, 4.14], "Cl112": [0.41, 0.45, 4.46]}}, {"charge": "+1", "unpaired_electrons": 1, "carriers": "some trapped elsewhere in the film", "formation_energy_in_hse06_ev": 0.79, "formation_energy_in_r2scan_ev": 1.37, "correction_included_in_hse06_ev": 0.43, "bonds_of_the_added_Cl": "Al at 2.26, Al at 2.30, Al at 2.32 Å", "atoms_with_most_spin": [{"atom": "Al5", "spin": 0.35, "from_the_added_atom_angstrom": 2.8, "bonds": "O at 1.76, O at 1.78, N at 1.85 Å"}], "other_minima": [{"uncorrected_energy_over_this_in_hse06_ev": 0.35, "unpaired_electrons": 1}], "unpaired_electrons_tried_in_either_method": [1], "starts": {"HSE06": 3, "r²SCAN": 26}, "largest_force_ev_per_angstrom": 0.02, "relaxed_positions_of_atoms_that_moved_over_0.15_angstrom": {"Al3": [10.67, 3.09, 3.17], "Al5": [0.8, 2.74, 6.19], "Al8": [0.8, 8.42, 2.12], "Al9": [9.21, 0.4, 3.85], "Al10": [4.82, 0.71, 4.3], "Al23": [1.85, 7.74, 5.38], "Al24": [1.15, 6.33, 7.46], "Al30": [8.03, 3.44, 3.17], "Al31": [2.3, 10.9, 5.54], "Al35": [1.96, 0.76, 2.73], "Al37": [2.01, 4.73, 4.75], "Al48": [10.24, 5.15, 5.49], "N49": [0.47, 3.62, 4.59], "N51": [9.9, 7.76, 2.86], "N58": [0.99, 6.0, 5.65], "N60": [3.85, 4.25, 5.24], "O65": [2.33, 1.82, 6.12], "O69": [7.66, 5.95, 1.78], "O76": [2.49, 5.05, 3.05], "O87": [0.25, 8.68, 0.28], "O89": [1.47, 10.43, 7.07], "O92": [9.35, 4.69, 3.54], "O93": [9.24, 10.3, 2.2], "O96": [3.15, 11.37, 3.85], "O104": [5.09, 1.81, 5.6], "O108": [0.85, 8.41, 4.11]}}, {"charge": "0", "unpaired_electrons": 0, "carriers": "some trapped elsewhere in the film", "lowest_of_the_charges_tried_at_fermi_levels": "above 3.28 eV and below 4.32 eV", "formation_energy_in_hse06_ev": 4.02, "formation_energy_in_r2scan_ev": 3.9, "bonds_of_the_added_Cl": "Al at 2.25, Al at 2.30, Al at 2.34 Å", "shortest_new_or_shortened_unbridged_contacts_between_the_films_cations": ["Al4–Al5 at 2.76 Å", "Al4–Al31 at 2.83 Å"], "trapped_pairs": [{"what": "a pair of electrons", "mainly_on": [{"atom": "Al31", "share": 0.21, "from_the_added_atom_angstrom": 2.3, "bonds": "O at 1.81, O at 1.82, O at 1.99, Cl at 2.34, Al at 2.83 Å"}, {"atom": "Al4", "share": 0.17, "from_the_added_atom_angstrom": 4.4, "bonds": "N at 1.85, N at 1.87, O at 1.89, Al at 2.76, Al at 2.83 Å"}, {"atom": "Al5", "share": 0.14, "from_the_added_atom_angstrom": 2.9, "bonds": "O at 1.77, O at 1.81, N at 1.85, Al at 2.76 Å"}]}], "unpaired_electrons_tried_in_either_method": [0, 2], "starts": {"HSE06": 1, "r²SCAN": 39}, "largest_force_ev_per_angstrom": 0.03, "relaxed_positions_of_atoms_that_moved_over_0.15_angstrom": {"Al1": [8.29, 8.85, 3.04], "Al3": [10.69, 3.1, 3.23], "Al5": [0.87, 2.82, 6.26], "Al8": [0.75, 8.44, 2.13], "Al9": [9.24, 0.4, 3.89], "Al10": [4.8, 0.85, 4.24], "Al22": [10.74, 0.29, 8.27], "Al23": [1.8, 7.75, 5.35], "Al24": [1.22, 6.12, 7.36], "Al28": [6.7, 2.5, 5.84], "Al29": [2.59, 4.08, 8.78], "Al30": [8.06, 3.42, 3.14], "Al31": [2.34, 11.16, 5.7], "Al35": [1.92, 0.79, 2.79], "Al37": [1.98, 4.76, 4.75], "Al39": [4.4, 8.61, 4.98], "Al48": [10.19, 5.16, 5.43], "N49": [0.48, 3.6, 4.63], "N51": [9.83, 7.76, 2.9], "N54": [10.92, 0.29, 10.13], "N58": [0.9, 6.1, 5.47], "N60": [3.8, 4.27, 5.21], "N62": [9.94, 2.98, 1.33], "O65": [1.74, 4.18, 7.07], "O69": [7.64, 5.93, 1.81], "O72": [2.87, 9.45, 5.46], "O75": [9.16, 2.1, 3.62], "O76": [2.46, 5.1, 3.03], "O77": [5.6, 0.75, 2.68], "O78": [7.35, 7.61, 4.09], "O79": [6.05, 6.04, 5.5], "O80": [5.4, 10.03, 4.45], "O84": [1.06, 3.23, 9.33], "O87": [0.2, 8.72, 0.31], "O89": [1.49, 10.52, 7.18], "O90": [1.9, 7.78, 7.12], "O92": [9.37, 4.71, 3.56], "O93": [9.21, 10.31, 2.23], "O96": [3.12, 11.54, 3.9], "O101": [4.62, 8.12, 3.21], "O102": [4.69, 8.4, 6.77], "O104": [5.07, 1.87, 5.61], "O108": [0.83, 8.48, 4.06], "O110": [9.2, 6.78, 5.67], "O111": [10.51, 1.89, 7.43], "Cl112": [0.41, 0.53, 4.51]}}, {"charge": "−1", "unpaired_electrons": 1, "carriers": "some trapped elsewhere in the film", "lowest_of_the_charges_tried_at_fermi_levels": "above 4.32 eV", "formation_energy_in_hse06_ev": 8.35, "formation_energy_in_r2scan_ev": 7.6, "correction_included_in_hse06_ev": -0.04, "bonds_of_the_added_Cl": "Al at 2.27, Al at 2.27, Al at 2.65 Å", "shortest_new_or_shortened_unbridged_contacts_between_the_films_cations": ["Al4–Al5 at 2.74 Å", "Al5–Al31 at 2.84 Å", "Al4–Al31 at 2.85 Å"], "atoms_with_most_spin": [{"atom": "Al9", "spin": 0.34, "from_the_added_atom_angstrom": 2.6, "bonds": "O at 1.74, O at 1.80, N at 1.84, Cl at 2.65 Å"}, {"atom": "Al28", "spin": 0.1, "from_the_added_atom_angstrom": 4.9, "bonds": "O at 1.76, O at 1.77, O at 1.81, O at 1.86 Å"}], "trapped_pairs": [{"what": "a pair of electrons", "mainly_on": [{"atom": "Al31", "share": 0.19, "from_the_added_atom_angstrom": 2.3, "bonds": "O at 1.82, O at 1.85, O at 1.95, Cl at 2.27, Al at 2.84, Al at 2.85 Å"}, {"atom": "Al4", "share": 0.18, "from_the_added_atom_angstrom": 4.4, "bonds": "O at 1.85, N at 1.86, N at 1.88, Al at 2.74, Al at 2.85 Å"}, {"atom": "Al5", "share": 0.15, "from_the_added_atom_angstrom": 2.9, "bonds": "O at 1.77, O at 1.82, N at 1.86, Al at 2.74, Al at 2.84 Å"}]}], "other_minima": [{"uncorrected_energy_over_this_in_hse06_ev": 0.33, "unpaired_electrons": 1}], "unpaired_electrons_tried_in_either_method": [1], "starts": {"HSE06": 4, "r²SCAN": 36}, "largest_force_ev_per_angstrom": 0.011, "relaxed_positions_of_atoms_that_moved_over_0.15_angstrom": {"Al1": [8.28, 8.87, 3.05], "Al3": [10.7, 3.07, 3.26], "Al5": [0.89, 2.81, 6.27], "Al8": [0.76, 8.45, 2.14], "Al9": [8.76, 0.5, 3.94], "Al10": [4.85, 0.84, 4.24], "Al22": [10.75, 0.3, 8.3], "Al23": [1.79, 7.75, 5.36], "Al24": [1.23, 6.12, 7.38], "Al27": [5.07, 4.21, 3.83], "Al29": [2.6, 4.09, 8.79], "Al30": [8.05, 3.44, 3.17], "Al31": [2.28, 11.17, 5.65], "Al35": [1.88, 0.78, 2.87], "Al37": [1.98, 4.77, 4.76], "Al39": [4.38, 8.61, 4.98], "Al48": [10.19, 5.17, 5.43], "N49": [0.49, 3.61, 4.65], "N51": [9.82, 7.79, 2.9], "N54": [10.91, 0.29, 10.16], "N56": [6.81, 8.67, 1.87], "N58": [0.9, 6.11, 5.48], "N60": [3.79, 4.27, 5.22], "N62": [9.94, 2.98, 1.35], "O65": [1.72, 4.21, 7.1], "O69": [7.63, 5.93, 1.81], "O72": [2.85, 9.45, 5.47], "O75": [9.19, 2.17, 3.66], "O76": [2.45, 5.1, 3.04], "O77": [5.45, 0.72, 2.59], "O78": [7.34, 7.61, 4.09], "O79": [6.05, 6.08, 5.53], "O80": [5.37, 10.01, 4.42], "O84": [1.08, 3.24, 9.36], "O87": [0.2, 8.74, 0.33], "O89": [1.49, 10.53, 7.19], "O90": [1.91, 7.78, 7.13], "O92": [9.36, 4.75, 3.59], "O93": [9.12, 10.36, 2.28], "O96": [3.13, 11.56, 3.94], "O97": [8.35, 1.55, 6.04], "O101": [4.6, 8.1, 3.2], "O102": [4.69, 8.41, 6.77], "O104": [5.05, 1.87, 5.62], "O108": [0.86, 8.46, 4.05], "O110": [9.21, 6.8, 5.67], "O111": [10.54, 1.92, 7.5], "Cl112": [0.38, 0.52, 4.54]}}]}